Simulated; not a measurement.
{"material": "amorphous SiO₂/largely crystalline HfO₂ with an oxide layer of 75% Be and 25% Ca", "family": "dipole layers between amorphous silica and largely crystalline hafnia", "design": {"dopant": "Be", "codopant": "Ca", "share": 25}, "added_cations_1e14_per_cm2": {"Be": 5.44, "Ca": 1.81}, "method": "Learned potentials made this structure. NEP89 quenched the two films, and PET-MAD relaxed them, and then, with every mass set to 25 u, melted the middle of the stack at 5000 K, held it at 3200 K for 4.5 ps, cooled it to 1400 K in 9 ps and then to 100 K, and relaxed it. r²SCAN at 500 eV (PAW, Γ point, dipole correction) then relaxed it for up to 12 steps, towards 0.12 eV/Å. Atoms tagged 0 stayed where the potentials put them, and those tagged 2 moved as one body. The undoped stacks' and crystalline oxides' values were calculated beforehand in the DFT code, with the same PAW files. A threshold shift is the vacuum step of a blank, which is the same stack with a layer of HfO₂, less this stack's.", "check_against_measurements": "This method missed its check: for six elements, differences between mean shifts were 0.32 V off, where 0.25 was allowed and predicting no change gives 0.44. That supports a large change's direction, and not its size. The other quantities are unchecked. No measured shift was compared for Be. No measured shift was compared for Ca.", "limits": "There is no silicon channel, gate metal or fixed charge, and the layer was put at the interface by hand. The potentials have no explicit long-range electrostatics. PET-MAD's energies favour large dipoles more than r²SCAN's do, so it probably exaggerates differences between layers. The slab's free faces can set its gap. The melt's height is fixed by an assumed volume for each oxide, which the added thickness mostly repeats.", "note": "This is one small glass. Its step scatters from glass to glass by 0.6 to 1.2 V, depending on the layer, so only the mean of many is a prediction. A state's shares are as the DFT code divides it among the atoms, and another division would give other shares.", "zero_of_the_shifts": "The blank only adds HfO₂ to HfO₂, which should shift nothing, yet its vacuum step lies 0.26 ± 0.05 V from that of the stack with no layer, for an unknown cause. So the zero of these shifts is unsure by about that much, and those from the blank were mostly more negative than the measured ones. This layer's mean shift is negative from the blank and positive from the stack with no layer, so the calculation doesn't show which way it moves a threshold.", "threshold_shift_of_all_cells_V": {"mean": -0.222, "standard_error": 0.069, "cells": 128, "mean_from_the_stack_with_no_layer": 0.042}, "r2SCAN": {"vacuum_step_hafnia_less_silica_eV": -1.744, "slab_gap_eV": 3.799, "highest_filled_state_shares": {"Si": 0.01, "O": 0.93, "Hf": 0.02, "Be": 0.03, "Ca": 0.01}, "lowest_empty_state_shares": {"Si": 0.0, "O": 0.4, "Hf": 0.59, "Be": 0.0, "Ca": 0.0}, "threshold_shift_V": -0.169, "largest_force_left_eV_per_angstrom": 0.995, "dopants": {"Be": {"effective_coordination_number": 3.04, "oxygen_bond_angstrom": 1.547, "share_of_its_oxygens_on_Si": 0.38, "share_of_its_oxygens_on_Hf": 0.62}, "Ca": {"effective_coordination_number": 5.79, "oxygen_bond_angstrom": 2.38, "share_of_its_oxygens_on_Si": 0.46, "share_of_its_oxygens_on_Hf": 0.62}}, "Si_O_Si_bridges": 42, "oxygens_on_one_Si": 12, "O_O_bonds": 0}, "structure_from_the_learned_potentials": {"cell_angstrom": [10.5, 10.5, 28.0], "elements": "Si Si O O O O Si Si O Si Si Si O O Si O O O O O Si Si Si O Si Si O O Si Si O Si O O O O O Si Si O O O O O O O O O O O Si O Si O O O Si O O O Si O O O O O O O O Si Si O O O O O O O O Hf Hf O Hf Hf O O Hf O O Hf Hf O O O Hf O O O O O O O Hf O O Hf Hf Hf Hf O O Hf Hf O O O Hf Hf O O O O O O Hf O O Hf Hf O O O O Hf O O Hf O O O Hf O Hf O Be Be O Ca O O Be O Be O O Be Ca O O Be", "tags": "0101000101110111110101010110000011101111000110111011010110100001100110101222221122222221122112121212111111122221122122211121221212122111112211111111111111111111", "positions_angstrom": [[0.085, 1.847, 6.336], [1.063, 8.188, 9.374], [5.733, 1.923, 8.998], [3.724, 0.16, 11.085], [9.48, 2.924, 5.704], [9.494, 8.159, 6.276], [8.336, 3.964, 6.331], [4.507, 9.554, 18.132], [6.788, 7.422, 6.046], [4.585, 1.24, 11.986], [6.835, 2.127, 10.211], [2.716, 9.469, 11.608], [6.843, 3.628, 5.757], [3.937, 5.425, 11.281], [4.406, 6.984, 11.228], [0.222, 2.13, 11.844], [5.648, 7.11, 12.261], [9.522, 7.665, 13.034], [8.656, 5.58, 6.227], [7.679, 9.572, 13.161], [0.212, 9.227, 6.627], [0.106, 3.652, 11.362], [4.4, 2.756, 8.603], [9.358, 4.376, 12.174], [8.275, 7.118, 6.708], [8.727, 7.272, 9.848], [1.543, 9.191, 10.547], [4.267, 8.167, 5.264], [3.259, 9.254, 6.014], [3.869, 7.798, 8.383], [1.657, 8.867, 5.903], [5.261, 3.991, 6.018], [8.488, 1.601, 13.241], [8.035, 6.022, 10.626], [3.9, 2.763, 12.058], [4.216, 2.88, 5.393], [3.345, 7.989, 11.89], [9.961, 1.129, 12.86], [6.075, 6.377, 13.647], [3.436, 3.417, 9.69], [1.594, 2.156, 5.786], [10.28, 0.24, 6.14], [2.362, 7.375, 8.811], [4.743, 7.626, 9.763], [2.374, 9.858, 13.101], [8.092, 7.309, 8.328], [8.308, 1.715, 9.622], [4.683, 0.713, 13.489], [7.055, 3.64, 10.794], [3.715, 9.208, 7.585], [7.859, 4.776, 11.628], [8.427, 8.581, 10.746], [5.203, 6.975, 5.943], [6.933, 5.051, 13.016], [8.313, 3.641, 7.912], [9.982, 10.167, 12.157], [8.907, 8.955, 12.288], [0.012, 2.103, 7.937], [10.369, 7.145, 9.747], [4.516, 6.73, 7.383], [3.172, 1.799, 6.064], [5.078, 5.465, 5.318], [3.427, 1.845, 7.674], [1.624, 4.242, 11.499], [10.108, 3.716, 9.826], [3.462, 0.288, 5.507], [4.916, 3.97, 7.63], [9.276, 9.949, 15.452], [6.107, 1.308, 11.397], [9.313, 2.744, 8.805], [3.204, 3.966, 11.185], [0.502, 9.185, 8.245], [7.862, 0.606, 17.18], [4.344, 4.294, 20.923], [1.867, 2.538, 22.681], [4.676, 6.043, 22.735], [9.926, 2.536, 22.735], [1.867, 6.041, 22.681], [2.925, 2.387, 18.78], [9.415, 6.03, 17.187], [3.233, 9.54, 21.208], [7.116, 9.542, 22.679], [5.821, 7.789, 22.309], [0.57, 4.286, 22.31], [4.344, 0.791, 20.924], [1.816, 7.791, 20.722], [0.569, 7.787, 22.309], [5.611, 6.126, 18.574], [8.848, 2.324, 15.606], [0.572, 0.786, 22.31], [8.484, 9.539, 21.208], [3.533, 1.894, 15.549], [4.932, 8.215, 17.303], [9.596, 0.788, 20.923], [4.224, 2.736, 17.132], [7.066, 7.787, 20.722], [0.158, 0.89, 17.054], [1.867, 9.539, 22.681], [0.476, 9.514, 18.793], [7.118, 6.042, 22.682], [0.474, 1.001, 14.17], [3.038, 9.534, 18.872], [6.722, 4.382, 18.595], [2.953, 4.43, 17.081], [5.688, 9.524, 19.252], [1.56, 7.682, 18.567], [1.558, 4.324, 18.559], [3.232, 6.043, 21.208], [5.819, 0.789, 22.31], [4.675, 9.54, 22.734], [7.114, 2.539, 22.68], [6.666, 0.87, 18.7], [9.319, 9.484, 17.427], [9.927, 6.037, 22.732], [1.816, 4.29, 20.725], [7.278, 7.247, 14.294], [8.483, 2.537, 21.209], [8.483, 6.038, 21.207], [4.673, 2.543, 22.736], [8.18, 9.509, 19.137], [5.658, 2.628, 18.699], [9.233, 5.898, 15.241], [9.594, 4.285, 20.924], [8.148, 2.506, 19.075], [3.233, 2.542, 21.208], [7.066, 0.789, 20.723], [0.425, 2.532, 18.994], [5.818, 4.291, 22.311], [9.412, 2.625, 17.427], [7.064, 4.291, 20.725], [8.112, 7.801, 17.166], [1.816, 0.792, 20.723], [9.594, 7.788, 20.92], [4.213, 6.094, 17.013], [0.15, 7.855, 16.904], [2.981, 6.138, 18.996], [6.811, 7.779, 18.666], [0.125, 4.244, 17.135], [4.345, 7.792, 20.921], [9.926, 9.537, 22.734], [1.431, 0.86, 18.667], [8.134, 6.074, 19.079], [7.634, 0.733, 14.912], [4.809, 0.508, 17.498], [1.537, 10.407, 14.143], [1.387, 8.264, 16.025], [6.268, 9.667, 15.183], [4.123, 9.307, 14.74], [8.106, 4.356, 17.192], [6.137, 2.126, 15.215], [8.874, 6.904, 14.17], [5.45, 4.39, 16.836], [0.112, 0.283, 15.545], [0.408, 6.077, 18.77], [4.94, 6.277, 14.805], [7.05, 8.772, 14.274], [7.55, 3.971, 15.023], [2.551, 7.438, 16.678], [1.541, 9.682, 15.497], [4.764, 1.685, 14.685]]}, "structure_after_r2SCAN": {"cell_angstrom": [10.5, 10.5, 28.0], "elements": "Si Si O O O O Si Si O Si Si Si O O Si O O O O O Si Si Si O Si Si O O Si Si O Si O O O O O Si Si O O O O O O O O O O O Si O Si O O O Si O O O Si O O O O O O O O Si Si O O O O O O O O Hf Hf O Hf Hf O O Hf O O Hf Hf O O O Hf O O O O O O O Hf O O Hf Hf Hf Hf O O Hf Hf O O O Hf Hf O O O O O O Hf O O Hf Hf O O O O Hf O O Hf O O O Hf O Hf O Be Be O Ca O O Be O Be O O Be Ca O O Be", "tags": "0101000101110111110101010110000011101111000110111011010110100001100110101222221122222221122112121212111111122221122122211121221212122111112211111111111111111111", "positions_angstrom": [[0.085, 1.847, 6.336], [1.091, 8.225, 9.388], [5.733, 1.923, 8.998], [3.824, 0.119, 11.1], [9.48, 2.924, 5.704], [9.494, 8.159, 6.276], [8.336, 3.964, 6.331], [4.506, 9.322, 18.201], [6.788, 7.422, 6.046], [4.672, 1.235, 11.956], [6.863, 2.112, 10.178], [2.778, 9.46, 11.623], [6.843, 3.628, 5.757], [3.918, 5.395, 11.255], [4.394, 6.95, 11.249], [0.308, 2.012, 11.76], [5.583, 6.98, 12.363], [9.434, 7.59, 13.038], [8.656, 5.58, 6.227], [7.65, 9.544, 13.199], [0.212, 9.227, 6.627], [0.149, 3.558, 11.349], [4.4, 2.756, 8.603], [9.383, 4.242, 12.205], [8.275, 7.118, 6.708], [8.732, 7.255, 9.839], [1.606, 9.25, 10.527], [4.267, 8.167, 5.264], [3.259, 9.254, 6.014], [3.869, 7.798, 8.383], [1.657, 8.867, 5.903], [5.261, 3.991, 6.018], [8.628, 1.573, 13.184], [8.132, 5.943, 10.589], [3.969, 2.749, 12.015], [4.216, 2.88, 5.393], [3.303, 7.94, 11.859], [10.048, 0.983, 12.748], [6.093, 6.233, 13.724], [3.408, 3.402, 9.671], [1.594, 2.156, 5.786], [10.28, 0.24, 6.14], [2.362, 7.375, 8.811], [4.748, 7.6, 9.777], [2.446, 9.919, 13.099], [8.092, 7.309, 8.328], [8.331, 1.693, 9.599], [4.87, 0.83, 13.476], [7.08, 3.618, 10.786], [3.715, 9.208, 7.585], [7.901, 4.741, 11.61], [8.284, 8.501, 10.769], [5.203, 6.975, 5.943], [7.055, 5.013, 13.033], [8.313, 3.641, 7.912], [9.945, 10.034, 12.052], [8.826, 8.871, 12.279], [0.012, 2.103, 7.937], [10.374, 7.218, 9.799], [4.516, 6.73, 7.383], [3.172, 1.799, 6.064], [5.078, 5.465, 5.318], [3.427, 1.845, 7.674], [1.639, 4.178, 11.532], [10.107, 3.71, 9.838], [3.462, 0.288, 5.507], [4.916, 3.97, 7.63], [9.312, 9.786, 15.462], [6.189, 1.264, 11.359], [9.313, 2.744, 8.805], [3.22, 3.937, 11.173], [0.502, 9.185, 8.245], [7.951, 0.556, 17.213], [4.32, 4.082, 20.97], [1.843, 2.326, 22.728], [4.652, 5.831, 22.782], [9.902, 2.324, 22.783], [1.843, 5.829, 22.729], [2.874, 2.175, 18.886], [9.408, 5.813, 17.185], [3.209, 9.328, 21.255], [7.092, 9.33, 22.727], [5.797, 7.577, 22.357], [0.546, 4.074, 22.358], [4.32, 0.579, 20.971], [1.792, 7.579, 20.77], [0.545, 7.575, 22.357], [5.633, 5.915, 18.567], [9.235, 1.97, 15.581], [0.548, 0.574, 22.358], [8.46, 9.327, 21.255], [3.904, 1.836, 15.552], [4.964, 7.993, 17.377], [9.572, 0.576, 20.97], [4.197, 2.567, 17.283], [7.042, 7.575, 20.77], [0.26, 0.671, 17.09], [1.843, 9.327, 22.728], [0.471, 9.305, 18.869], [7.094, 5.83, 22.73], [0.502, 0.748, 14.08], [3.045, 9.282, 18.948], [6.756, 4.154, 18.577], [2.944, 4.233, 17.158], [5.695, 9.332, 19.307], [1.564, 7.455, 18.62], [1.532, 4.153, 18.619], [3.208, 5.831, 21.256], [5.795, 0.577, 22.358], [4.651, 9.328, 22.782], [7.09, 2.327, 22.727], [6.714, 0.649, 18.738], [9.38, 9.284, 17.426], [9.903, 5.825, 22.78], [1.792, 4.078, 20.772], [7.218, 7.225, 14.36], [8.459, 2.325, 21.256], [8.459, 5.826, 21.255], [4.649, 2.331, 22.783], [8.184, 9.353, 19.133], [5.656, 2.38, 18.756], [9.258, 5.793, 15.209], [9.57, 4.073, 20.971], [8.127, 2.312, 19.133], [3.209, 2.33, 21.255], [7.042, 0.577, 20.771], [0.36, 2.324, 19.028], [5.794, 4.079, 22.359], [9.408, 2.409, 17.476], [7.039, 4.079, 20.772], [8.145, 7.607, 17.213], [1.792, 0.58, 20.77], [9.57, 7.576, 20.968], [4.279, 5.89, 16.955], [0.187, 7.673, 16.918], [2.913, 5.899, 19.119], [6.815, 7.568, 18.696], [0.142, 4.04, 17.136], [4.321, 7.58, 20.969], [9.902, 9.325, 22.782], [1.399, 0.649, 18.751], [8.126, 5.833, 19.084], [7.708, 0.623, 14.854], [4.719, 0.261, 17.504], [1.444, 10.044, 14.149], [1.474, 8.038, 16.072], [6.284, 9.687, 15.255], [4.033, 10.017, 15.11], [8.139, 4.092, 17.119], [6.535, 2.237, 14.972], [8.812, 6.875, 14.22], [5.435, 4.13, 16.957], [-0.125, 0.473, 15.521], [0.356, 5.877, 18.785], [5.032, 5.94, 14.917], [6.906, 8.738, 14.271], [8.354, 3.69, 14.559], [2.564, 7.15, 16.773], [1.69, 9.422, 15.505], [5.112, 1.886, 14.58]]}, "run_times": ["melt and quench of 2 cells with the learned potential PET-MAD, 64 runs (160 atoms): 3,147 to 11,234 s each on 4 vCPUs (AMD EPYC, Intel Xeon).", "r²SCAN relaxation, 128 runs (160 atoms): 100 to 1,109 s each on 16 vCPUs (AMD EPYC, Intel Xeon).", "HSE06 single point, 4 runs (160 atoms): 388 to 697 s each on 16 vCPUs (AMD EPYC, Intel Xeon)."]}